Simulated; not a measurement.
{"formula": "Bi2O2(SeO3)", "space_group": "Aem2", "property": "point defect", "of": {"defect": "F on O's site", "site": ["O", "4a", 0, 0, 0.2499]}, "method": {"name": "HSE06 supercell at one k-point, with the atoms held where r²SCAN+rVV10 left them after a search in PBEsol, and corrected for its size", "program": "VASP 6.6.1, with our DFT code for the band gap and the permittivities, and pydefect 0.10.1 for the correction", "known_error": "Twenty donors' levels were 0.13 eV from measured ones on average, but the eight deeper than 0.1 eV were 0.3 off and the worst 1.2."}, "notes": ["Only the nearest neighbours are listed, so longer bonds may be left out.", "In such a compound of Bi, HSE06's gap may be too wide as well as too narrow, and the levels' depths err with it.", "The remaining notes are on the crystal's structure and ground state.", "Without spin–orbit coupling, a wide gap in r²SCAN+rVV10 of an oxide of Bi is typically within about 10% of the measured edge of absorption.", "With spin–orbit coupling a gap in r²SCAN+rVV10 is usually too narrow, so it needn't be nearer the real one than the gap without."], "caution": "Some of these results are doubtful; see the notes after them.", "values": {"host_band_gap_eV": 4.06, "stable_charges": null, "transition_levels": [{"charges": "+1/-1", "above_valence_band_eV": null, "below_conduction_band_eV": null}]}, "structure": {"cell": {"a": 11.324, "b": 16.244, "c": 5.475}, "sites": [["Bi", "4c", 0.1193, 0.25, 0], ["Bi", "4c", 0.379, 0.25, 0.4682], ["Bi", "8d", 0.1113, 0.0851, 0.4653], ["Se", "8d", 0.3599, 0.0852, 0.9533], ["O", "4a", 0, 0, 0.2499], ["O", "4c", 0.2045, 0.25, 0.3635], ["O", "8d", 0.0109, 0.1625, 0.1958], ["O", "8d", 0.2301, 0.0548, 0.0796], ["O", "8d", 0.3029, 0.1565, 0.7525], ["O", "8d", 0.4221, 0.1452, 0.1732]], "relaxed_in": "r²SCAN+rVV10", "starting_structure": "a measured one from the Crystallography Open Database"}, "ground_state": {"method": "r²SCAN+rVV10", "program": "our DFT code", "energy_above_hull_meV_per_atom": 0, "magnetic_order": "none"}, "notes_on_the_results": {"notes": ["Charges from +1 to −1 were calculated, in a supercell of 96 atoms whose images lie 11.3 Å apart. There, at one mean-value k-point, away from Γ, VASP relaxed twelve defect structures with PBEsol, and then, with r²SCAN+rVV10, the best at each charge that the defect held. A relaxation stops, often at its first step in the second functional, once it is predicted to gain under 4 meV more in the first or 8 meV in the second, and that gain is counted. One that runs out of steps may have up to 50 meV left. The size correction (after Kumagai and Oba) uses a static permittivity taken as 14 to 117 by axis. In our DFT code's perturbation theory with r²SCAN a polar vibration is too near zero in frequency to fix the permittivity, and that vibration is taken as real and very soft. Of three sites it is on the one that is lowest at a charge of +1, by 0.82 and 0.92 eV in PBEsol. Its other charges were started only there, and on another site its levels may differ. Of the six sites that O has, only three were calculated.", "VASP then ran HSE06 on three of the defect's structures and on the perfect cell, with the atoms held. Those are the states that were stable in r²SCAN or might become so, and the hybrid hasn't tested any other charge. The valence-band top is the perfect cell's highest level, moved by r²SCAN's step from its k-point to the true top, and the gap of 4.1 eV is HSE06's by our DFT code. These values leave out spin–orbit coupling, which narrows the ground state's gap by 0.34 eV.", "The study in r²SCAN has these doubts. At a charge of −1, but for the move of the conduction-band bottom to HSE06's, electrons are bound hardly more deeply than in the perfect crystal, if at all, and may lie on the host. So that charge isn't counted. Whether a charge more negative than +1 is stable isn't known, since that turns on an energy that this method can't give. The hybrid ran only on its structures, so a level beside a charge of −1 isn't settled here either.", "As the Fermi level rises through the gap, the defect's charge seems to go from +1 to −1. (+1/−1) isn't settled, and came out 3.63 eV above the valence-band top and 0.43 eV below the conduction-band bottom. It takes more than one electron at once (negative U), and there the charge 0 lies 0.43 eV higher by a hydrogen-like estimate.", "Counting from the valence-band top, the study from r²SCAN+rVV10's energies, in the same gap, has (+1/−1) at 3.60 eV. Not all of that study's levels are settled.", "At a charge of +1, it has 4 Bi at 2.38 to 2.61 Å and 4 O at 2.63 to 2.78 Å, where O had 4 Bi at 2.21 to 2.43 Å and 4 O at 2.66 to 2.74 Å. At a charge of −1, it has 3 Bi at 2.34 to 2.42 Å and 4 O at 2.50 to 2.66 Å, where O had 4 Bi at 2.21 to 2.43 Å and 3 O at 2.66 to 2.74 Å, and lies 1.3 Å off the site.", "The remaining notes are on the crystal's structure and ground state.", "The ground state's band edges weren't searched for again with spin–orbit coupling, so its gap with that may be too wide."]}, "run_times": {"this_property": ["Our DFT code, r²SCAN single point, 2 runs (32 atoms): 33 s (24 k-points) and 1.7 min (96 k-points) on 4 vCPUs (Intel Xeon 6975P-C).", "Our DFT code, r²SCAN single point with band energies, 4 runs (32 atoms): from 38 s (24 k-points, bands at 15 k-points) to 1.9 min (24 k-points, bands at 50 k-points) on 4 vCPUs, summing to 4.9 min.", "Our DFT code, HSE06 single point with band energies (32 atoms, 12 k-points, bands at 3 k-points): 2.4 min on 16 vCPUs (AMD EPYC).", "Our DFT code, r²SCAN DFPT Γ-point phonons, permittivity and Born charges with their ground state (32 atoms, 24 k-points, further k-points of its own for the field's response): 2.2 min on 16 vCPUs (AMD EPYC).", "Our DFT code, r²SCAN DFPT Γ-point phonons with their ground state (32 atoms, 80 k-points): 7.8 min on 16 vCPUs (Intel Xeon).", "pydefect, finite-size charge corrections, 13 runs: 2 to 4 s each on 4 vCPUs (AMD EPYC), summing to 39 s.", "Its runs, timed or not, include those on the perfect crystal, and the semilocal search for the defect's structures."]}}